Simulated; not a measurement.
{"formula": "C16H16O2", "space_group": "P2_1/c", "property": "orbital make-up of the electronic states", "method": {"name": "r²SCAN+rVV10, with Löwdin's projections of the states", "program": "our DFT code", "known_error": "In our tests on 61 crystals, our DFT code and VASP agreed within 0.05 eV on a centre and 1 point on a share nine times in ten, but another choice of orbitals often changes a share by 10 to 60% of itself, and typically moves a centre by 0.1 eV, or by 0.3 for an early metal's d and 0.7 for a metal's p."}, "notes": ["Our DFT code projects the states on free atoms' orbitals, made orthogonal by Löwdin's method, and our own script averages over energy, so counts and shares are approximate.", "A shell's centre is the mean energy of the middle 80% of its filled states, over all its element's atoms, and its marks are the means around their 10% and 90% points. Its count includes its share of the bonds, so a formally empty shell has one too.", "What a shell has below the lowest energy that is counted, as in the 2s bands of N, O and F, is left out, so its count can be short.", "Energies are from the valence-band top, and states are counted down to −12 eV. A shell may have gaps between its marks, so its centre is a mean and needn't be a level. Weight in a distant band can pull a mark far out, and the centre too.", "The shares of the highest filled and the lowest empty state are means over any states that are degenerate with them. Those within 0.3 eV can differ, since a flatter band nearby can outweigh that state.", "The rest of the states lies in shells that aren't named, such as most elements' outer s, or in no orbital, as between the atoms."], "caution": "The crystal's structure or ground state is in some doubt; see the notes after the results.", "structure": {"cell": {"a": 5.523, "b": 9.801, "c": 12.162, "beta": 116.62}, "sites": [["C", "4e", 0.017, 0.0173, 0.3478], ["C", "4e", 0.0664, 0.5293, 0.9681], ["C", "4e", 0.1219, 0.0235, 0.1682], ["C", "4e", 0.1525, 0.5331, 0.7872], ["C", "4e", 0.2612, 0.6367, 0.0221], ["C", "4e", 0.3453, 0.6455, 0.8415], ["C", "4e", 0.3959, 0.6938, 0.9639], ["C", "4e", 0.4014, 0.1954, 0.9797], ["H", "4e", 0.0659, 0.5809, 0.3785], ["H", "4e", 0.1287, 0.5981, 0.196], ["H", "4e", 0.1302, 0.557, 0.6081], ["H", "4e", 0.2058, 0.226, 0.974], ["H", "4e", 0.3059, 0.6752, 0.1127], ["H", "4e", 0.2887, 0.094, 0.1844], ["H", "4e", 0.3776, 0.1696, 0.8881], ["H", "4e", 0.4599, 0.104, 0.0375], ["O", "4e", 0.4606, 0.699, 0.7852]], "relaxed_in": "r²SCAN+rVV10", "starting_structure": "a measured one from the Crystallography Open Database"}, "values": {"filled_shells": {"C 2p": {"electrons_per_atom": 2.8, "centre_eV": -4.68, "lower_mark_eV": -8.7, "upper_mark_eV": -1.2}, "H 1s": {"electrons_per_atom": 0.7, "centre_eV": -4.88, "lower_mark_eV": -8.8, "upper_mark_eV": -2.8}, "O 2p": {"electrons_per_atom": 4.6, "centre_eV": -3.08, "lower_mark_eV": -6.5, "upper_mark_eV": -0.3}}, "shares_within_0.3_eV_of_the_valence_band_top_percent": {"C 2p": 65, "O 2p": 29, "H 1s": 5, "the rest": 1}, "shares_within_0.3_eV_of_the_conduction_band_bottom_percent": {"C 2p": 71, "O 2p": 25, "H 1s": 3, "the rest": 1}, "shares_of_the_highest_filled_state_percent": {"C 2p": 66, "O 2p": 28, "H 1s": 5, "the rest": 1}, "shares_of_the_lowest_empty_state_percent": {"C 2p": 69, "O 2p": 26, "H 1s": 4, "the rest": 1}}, "ground_state": {"method": "r²SCAN+rVV10", "program": "our DFT code", "energy_above_hull_meV_per_atom": 169, "magnetic_order": "none"}, "notes_on_the_results": {"notes": ["The remaining notes are on the crystal's structure and ground state.", "Its volume ends 6% smaller than in the measured structure from which it began. The calculation leaves out thermal and zero-point expansion.", "In our tests on crystals of molecules, so narrow a gap in r²SCAN+rVV10 was typically 25 to 40% narrower than HSE06's, which may itself be too narrow."]}, "run_times": {"this_property": ["Our DFT code, r²SCAN+rVV10 single point with density of states (68 atoms, 45 k-points, 300-point k-mesh for the density of states): 83 s on 16 vCPUs (Intel Xeon)."]}}